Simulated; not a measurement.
{"formula": "GeTe", "space_group": "R3m", "property": "point defect", "of": {"defect": "Ga on Ge's site"}, "method": {"name": "HSE06 supercell at one k-point, with the atoms relaxed from where r²SCAN+rVV10 left them after a search in PBEsol, and corrected for its size, with r²SCAN+rVV10's changes of energy in a larger supercell of 100 atoms", "program": "VASP 6.6.1, with our DFT code for the band gap and the permittivities, our DFT code for the step to the valence-band top and the gap's change on relaxing, and pydefect 0.10.1 for the correction", "known_error": "Twenty donors' levels were 0.13 eV from measured ones on average, but the eight deeper than 0.1 eV were 0.3 off and the worst 1.2; those tests had no larger supercell and no relaxation in the hybrid. Any check of this hybrid's levels against measurement, here or in the notes, used r²SCAN's step from the supercell's highest filled level to the valence-band top. None was repeated with the hybrid's own step, which is used here. That step is calculated in our DFT code, and is taken to be the same in VASP."}, "notes": ["Charges from +1 to −1 were calculated, in a supercell of 50 atoms whose images lie 10.8 Å apart. There, at one mean-value k-point, away from Γ, VASP relaxed 15 defect structures with PBEsol, and then, with r²SCAN+rVV10, the best at each charge that the defect held. A relaxation stops, often at its first step in the second functional, once it is predicted to gain under 4 meV more in the first or 8 meV in the second, and that gain is counted. One that runs out of steps may have up to 50 meV left. The size correction (after Kumagai and Oba) uses a static permittivity of 39 to 104 by axis.", "Only the nearest neighbours are listed, so longer bonds may be left out.", "A shallow level's depth isn't the hybrid's own, since the model takes its mass and permittivity from the study in r²SCAN.", "The remaining notes are on the crystal's structure and ground state.", "A real form can lie above another if it is made at high pressure or temperature. DFT can also misrank two forms, as r²SCAN puts rutile above anatase, and hcp Co above bcc.", "Without spin–orbit coupling, a narrow gap in r²SCAN+rVV10 of a compound of Sb, Te, Hg or Tl can be too wide as well as too narrow."], "caution": "The crystal's structure or ground state is in some doubt; see the notes after the results.", "structure": {"cell": {"a": 4.172, "c": 10.81}, "sites": [["Ge", "3a", 0, 0, 0], ["Te", "3a", 0, 0, 0.4677]], "relaxed_in": "r²SCAN+rVV10", "starting_structure": "a calculated one from the Materials Project"}, "values": {"host_band_gap_eV": 0.73, "stable_charges": [0, -1], "transition_levels": [{"charges": "0/-1", "above_valence_band_eV": 0.0, "below_conduction_band_eV": 0.73, "kind": "shallow acceptor"}]}, "ground_state": {"method": "r²SCAN+rVV10", "program": "our DFT code", "energy_above_hull_meV_per_atom": 24, "magnetic_order": "none"}, "notes_on_the_results": {"notes": ["VASP then relaxed the perfect cell and three of the defect's structures in HSE06, on the same lattice but without dispersion forces. The perfect cell's atoms moved by up to 0.01 Å, which gained 0.02 eV, and the defect's structures were given the same moves beforehand. The valence-band top is the perfect cell's highest level, moved by HSE06's own step from its k-point to the true top, and the gap of 0.7 eV is HSE06's by our DFT code. These values leave out spin–orbit coupling, which narrows the ground state's gap by 0.08 eV. The step from the perfect cell's highest filled level to the valence-band top is 0.48 eV, by two HSE06 runs in our DFT code: the relaxed perfect supercell at its one k-point, and the crystal's own cell on a k-mesh, with its atoms given that part of the supercell's moves which keeps the crystal's symmetry. Having only one k-point shifts that level, usually downwards through the exact exchange, and counting the step from it cancels that error.", "With r²SCAN+rVV10, VASP also relaxed the states that are stable or nearly so in a larger supercell, of 100 atoms whose images lie 14.0 Å apart, and corrected them likewise. That changed their energies by −0.01 eV at 0 and +0.04 eV at −1. HSE06 wasn't run in that cell, and its energies at those charges are given the same changes.", "As the Fermi level rises through the gap, the defect's charge goes from 0 to −1. (0/−1) is shallow: no deeper state of its hole was found, and a hydrogen-like model with a calculated band mass of 0.18 free-electron masses binds it by under 0.01 eV. No positive state was found to be stable in the gap (though the crossing (+1/−1) lies only 0.09 eV inside the valence band).", "Counting from the valence-band top, the study from r²SCAN+rVV10's energies, in the same gap, has (0/−1) shallow, under 0.01 eV from the valence-band top by a hydrogen-like model.", "At a charge of −1, it has 6 Te at 2.95 to 3.17 Å, where Ge had 6 Te at 2.80 to 3.24 Å.", "The defect's own relaxation in HSE06 gained 0.01 eV at +1, 0.01 eV at 0 and 0.01 eV at −1.", "The remaining notes are on the crystal's structure and ground state.", "The crystal lies 24 meV per atom above another structure of this formula, one from Alexandria in space group R-3m, whose strongest bonds, judged by their lengths, form layers."]}, "run_times": {"this_property": ["Our DFT code, r²SCAN single point, 2 runs (2 atoms): 4 s (9×9×9 k-mesh) and 7 s (196 k-points) on 4 vCPUs (Intel Xeon).", "Our DFT code, r²SCAN single point with band energies, 4 runs (2 atoms): from 4 s (432 k-points, bands at 45 k-points) to 12 s (432 k-points, bands at 249 k-points) on 4 vCPUs, summing to 24 s.", "Our DFT code, HSE06 single point with band energies (2 atoms, 7×7×7 k-mesh, bands at 8 k-points): 24 s on 16 vCPUs (AMD EPYC).", "Our DFT code, r²SCAN DFPT Γ-point phonons, permittivity and Born charges with their ground state (2 atoms, 9×9×9 k-mesh, 18×18×18 k-mesh for the density and further k-points of its own for the field's response): 2.0 min on 4 vCPUs (AMD EPYC).", "pydefect, finite-size charge corrections, 18 runs: 2 to 3 s each on 4 vCPUs, summing to 37 s.", "Our DFT code, HSE06 single point of the perfect supercell for the step to the valence-band top (50 atoms, 1 k-point): 50 s on 16 vCPUs (Intel Xeon).", "Our DFT code, HSE06 single point with band edges, on the relaxed atoms, for the step to the valence-band top (2 atoms, 448 k-points): 31 s on 16 vCPUs (Intel Xeon).", "Our DFT code, HSE06 single point with band edges for the step to the valence-band top (2 atoms, 448 k-points): 7 s on 16 vCPUs (Intel Xeon).", "Its runs, timed or not, include those on the perfect crystal, and the semilocal search for the defect's structures."]}}